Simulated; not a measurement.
{"series": "ZrO2 with 1 Sr on cation sites, 1 anion vacancy and n uncompensated anion vacancies, in a cell of 32 formula units, stress-free", "what_changes": "the number n", "about": "These values are gathered from the members' own records, and the series may have further members that aren't given here. A pair of members is compared in the methods that have both. The methods disagree on it if two put it in opposite orders, each by more than any stated margin, and it's otherwise too close to tell if one is within that margin. Signs are counted likewise. A percentage is null where the mean size is within the margin. Agreement between methods doesn't show that they're right.", "quantities": [{"quantity": "the monoclinic (P2₁/c) phase's energy over the polar phase's, in meV per formula unit", "methods_and_checks": ["DFT, from structures that the learned potential PET-MAD proposed. Each semilocal functional has its own relaxations, and any other method is a single point on those of r²SCAN+rVV10. The nearest checks against measurements follow, for r²SCAN+rVV10. The tetragonal phase's energy over the monoclinic's at 0 K, against the heats of that change in hot HfO2 and ZrO2: 28% too high on 2 values (mark 30%); the change is 98% off. This missed our marks. Whether the dopants with which one lab found a high remanent polarisation (Y, La, Sr, Ba, Nd, Sm and Er) favour polar over monoclinic HfO2, at 6.25%, more than those with a low one (Al, Ga, In, Mg, Co and Ni): 42 of 42 pairs go the right way. This met our marks. The order within either group wasn't tested. Which way HfO2's phases move with more Y, Sr, Ba, Mg or Ce, against experiment: 5 of 6 go the right way. This met our marks. The wrong one is Mg's."], "members": [{"member": "n = 0 (Zr31SrO63)", "r²SCAN+rVV10": -22.3, "r²SCAN": -38.0, "PBEsol": -40.0, "LDA": -26.7, "HSE06": -50.2}, {"member": "n = 1 (Zr31SrO62)", "r²SCAN+rVV10": -18.9, "r²SCAN": -33.9, "PBEsol": -35.4, "LDA": -22.3, "HSE06": -45.1}, {"member": "n = 2 (Zr31SrO61)", "r²SCAN+rVV10": -14.9, "r²SCAN": -28.8, "PBEsol": -31.5, "LDA": -19.5, "HSE06": -38.6}], "agreement": {"margin": 2.0, "all methods": {"on_each_member's_sign": {"agree": 3, "disagree": 0}, "on_each_pair's_order": {"agree": 3, "disagree": 0}}, "r²SCAN against r²SCAN+rVV10": {"on_each_member's_sign": {"agree": 3, "disagree": 0}, "on_each_pair's_order": {"agree": 3, "disagree": 0}, "mean_difference": -14.9, "mean_absolute_difference_as_percent_of_the_mean_size": 79.5, "mean_absolute_difference_in_changes_between_members_as_percent_of_their_mean_size": 24.3}, "PBEsol against r²SCAN+rVV10": {"on_each_member's_sign": {"agree": 3, "disagree": 0}, "on_each_pair's_order": {"agree": 3, "disagree": 0}, "mean_difference": -16.9, "mean_absolute_difference_as_percent_of_the_mean_size": 90.6, "mean_absolute_difference_in_changes_between_members_as_percent_of_their_mean_size": 16.2}, "LDA against r²SCAN+rVV10": {"on_each_member's_sign": {"agree": 3, "disagree": 0}, "on_each_pair's_order": {"agree": 3, "disagree": 0}, "mean_difference": -4.13, "mean_absolute_difference_as_percent_of_the_mean_size": 22.1, "mean_absolute_difference_in_changes_between_members_as_percent_of_their_mean_size": 16.2}, "HSE06 against r²SCAN+rVV10": {"on_each_member's_sign": {"agree": 3, "disagree": 0}, "on_each_pair's_order": {"agree": 3, "disagree": 0}, "mean_difference": -25.9, "mean_absolute_difference_as_percent_of_the_mean_size": 138.7, "mean_absolute_difference_in_changes_between_members_as_percent_of_their_mean_size": 56.8}}}, {"quantity": "the tetragonal (P4₂/nmc) phase's energy over the polar phase's, in meV per formula unit", "methods_and_checks": ["DFT, from structures that the learned potential PET-MAD proposed. Each semilocal functional has its own relaxations, and any other method is a single point on those of r²SCAN+rVV10. The nearest checks against measurements follow, for r²SCAN+rVV10. The tetragonal phase's energy over the monoclinic's at 0 K, against the heats of that change in hot HfO2 and ZrO2: 28% too high on 2 values (mark 30%); the change is 98% off. This missed our marks. Whether the dopants with which one lab found a high remanent polarisation (Y, La, Sr, Ba, Nd, Sm and Er) favour polar over monoclinic HfO2, at 6.25%, more than those with a low one (Al, Ga, In, Mg, Co and Ni): 42 of 42 pairs go the right way. This met our marks. The order within either group wasn't tested. Which way HfO2's phases move with more Y, Sr, Ba, Mg or Ce, against experiment: 5 of 6 go the right way. This met our marks. The wrong one is Mg's."], "members": [{"member": "n = 0 (Zr31SrO63)", "r²SCAN+rVV10": 18.5, "r²SCAN": 22.3, "PBEsol": 17.6, "LDA": 1.7, "HSE06": 22.7}, {"member": "n = 1 (Zr31SrO62)", "r²SCAN+rVV10": 14.6, "r²SCAN": 18.1, "PBEsol": 14.1, "LDA": -0.8, "HSE06": 18.2}, {"member": "n = 2 (Zr31SrO61)", "note": "Its own record lists a doubt. Of the Hf and Zr that could have eight bonds in the tetragonal cell, fewer keep them in r²SCAN (57%) and PBEsol (57%) than in r²SCAN+rVV10 (98%). So that cell has distorted there, and part of the difference between the functionals is one of structure.", "r²SCAN+rVV10": 10.7, "PBEsol": 4.5, "LDA": -4.1, "HSE06": 15.0}]}, {"quantity": "the polar phase's gap, in eV", "methods_and_checks": ["DFT, from structures that the learned potential PET-MAD proposed. Each semilocal functional has its own relaxations, and any other method is a single point on those of r²SCAN+rVV10. The gap counts a defect's level. The nearest checks against measurements follow. The HSE06 gap, against a film of Hf0.5Zr0.5O2: 6% too high on 1 value (mark 10%). This met our marks."], "members": [{"member": "n = 0 (Zr31SrO63)", "r²SCAN+rVV10": 3.96, "r²SCAN": 4.0, "PBEsol": 3.52, "LDA": 3.49, "HSE06": 5.07}, {"member": "n = 1 (Zr31SrO62)", "r²SCAN+rVV10": 1.69, "r²SCAN": 1.7, "PBEsol": 1.39, "LDA": 1.33, "HSE06": 2.34}, {"member": "n = 2 (Zr31SrO61)", "r²SCAN+rVV10": 1.53, "r²SCAN": 1.56, "PBEsol": 1.24, "LDA": 1.19, "HSE06": 2.11}], "agreement": {"margin": 0.03, "all methods": {"on_each_member's_sign": {"agree": 3, "disagree": 0}, "on_each_pair's_order": {"agree": 3, "disagree": 0}}, "r²SCAN against r²SCAN+rVV10": {"on_each_member's_sign": {"agree": 3, "disagree": 0}, "on_each_pair's_order": {"agree": 3, "disagree": 0}, "mean_difference": 0.0267, "mean_absolute_difference_as_percent_of_the_mean_size": 1.1, "mean_absolute_difference_in_changes_between_members_as_percent_of_their_mean_size": 1.2}, "PBEsol against r²SCAN+rVV10": {"on_each_member's_sign": {"agree": 3, "disagree": 0}, "on_each_pair's_order": {"agree": 3, "disagree": 0}, "mean_difference": -0.343, "mean_absolute_difference_as_percent_of_the_mean_size": 14.3, "mean_absolute_difference_in_changes_between_members_as_percent_of_their_mean_size": 6.2}, "LDA against r²SCAN+rVV10": {"on_each_member's_sign": {"agree": 3, "disagree": 0}, "on_each_pair's_order": {"agree": 3, "disagree": 0}, "mean_difference": -0.39, "mean_absolute_difference_as_percent_of_the_mean_size": 16.3, "mean_absolute_difference_in_changes_between_members_as_percent_of_their_mean_size": 5.3}, "HSE06 against r²SCAN+rVV10": {"on_each_member's_sign": {"agree": 3, "disagree": 0}, "on_each_pair's_order": {"agree": 3, "disagree": 0}, "mean_difference": 0.78, "mean_absolute_difference_as_percent_of_the_mean_size": 32.6, "mean_absolute_difference_in_changes_between_members_as_percent_of_their_mean_size": 21.8}}}, {"quantity": "the barrier to uniform reversal by the tetragonal structure, in meV per formula unit", "methods_and_checks": ["DFT, from structures that the learned potential PET-MAD proposed. Each semilocal functional has its own relaxations, and any other method is a single point on those of r²SCAN+rVV10. A barrier is its top over the starting state, so it leaves out the larger climb from any lower structure on the way. Barriers have no measured values. The nearest checks against measurements follow, for r²SCAN+rVV10. The steepest slope of a uniform reversal's energy against its polarisation, on the route where it's least, against the coercive fields along c of (111) HfO2 films with Ce, Y or Zr: 7.7 times as large on 5 values (mark 50%). This missed our marks. Films switch by nuclei and moving walls."], "members": [{"member": "n = 0 (Zr31SrO63)", "r²SCAN+rVV10": 37.8, "r²SCAN": 36.4, "PBEsol": 35.9, "LDA": 33.3, "HSE06": 34.9}, {"member": "n = 1 (Zr31SrO62)", "r²SCAN+rVV10": 43.9, "r²SCAN": 43.6, "PBEsol": 41.8, "LDA": 40.6, "HSE06": 40.1}, {"member": "n = 2 (Zr31SrO61)", "note": "Its own record lists a doubt. In LDA, the reversed state of the route by the tetragonal structure distorted past our own limits for counting it as that phase, or changed its variant.", "r²SCAN+rVV10": 39.9, "r²SCAN": 38.6, "PBEsol": 38.7, "HSE06": 37.1}], "agreement": {"margin": 2.0, "all methods": {"on_each_member's_sign": {"agree": 3, "disagree": 0}, "on_each_pair's_order": {"agree": 3, "disagree": 0}}, "r²SCAN against r²SCAN+rVV10": {"on_each_member's_sign": {"agree": 3, "disagree": 0}, "on_each_pair's_order": {"agree": 3, "disagree": 0}, "mean_difference": -1.0, "mean_absolute_difference_as_percent_of_the_mean_size": 2.5, "mean_absolute_difference_in_changes_between_members_as_percent_of_their_mean_size": 18.0}, "PBEsol against r²SCAN+rVV10": {"on_each_member's_sign": {"agree": 3, "disagree": 0}, "on_each_pair's_order": {"agree": 3, "disagree": 0}, "mean_difference": -1.73, "mean_absolute_difference_as_percent_of_the_mean_size": 4.3, "mean_absolute_difference_in_changes_between_members_as_percent_of_their_mean_size": 14.8}, "HSE06 against r²SCAN+rVV10": {"on_each_member's_sign": {"agree": 3, "disagree": 0}, "on_each_pair's_order": {"agree": 3, "disagree": 0}, "mean_difference": -3.17, "mean_absolute_difference_as_percent_of_the_mean_size": 7.8, "mean_absolute_difference_in_changes_between_members_as_percent_of_their_mean_size": 16.4}, "LDA against r²SCAN+rVV10": {"on_each_member's_sign": {"agree": 2, "disagree": 0}, "on_each_pair's_order": {"agree": 1, "disagree": 0}, "mean_difference": -3.9, "mean_absolute_difference_as_percent_of_the_mean_size": 9.5, "mean_absolute_difference_in_changes_between_members_as_percent_of_their_mean_size": 19.7}}}, {"quantity": "the barrier to uniform reversal across the cation planes, in meV per formula unit", "methods_and_checks": ["DFT, from structures that the learned potential PET-MAD proposed. Each semilocal functional has its own relaxations, and any other method is a single point on those of r²SCAN+rVV10. A barrier is its top over the starting state, so it leaves out the larger climb from any lower structure on the way. Barriers have no measured values. The nearest checks against measurements follow, for r²SCAN+rVV10. The steepest slope of a uniform reversal's energy against its polarisation, on the route where it's least, against the coercive fields along c of (111) HfO2 films with Ce, Y or Zr: 7.7 times as large on 5 values (mark 50%). This missed our marks. Films switch by nuclei and moving walls."], "members": [{"member": "n = 0 (Zr31SrO63)", "r²SCAN+rVV10": 128.0, "r²SCAN": 139.6, "PBEsol": 132.7, "LDA": 130.2, "HSE06": 159.2}, {"member": "n = 1 (Zr31SrO62)", "r²SCAN+rVV10": 124.8, "r²SCAN": 137.7, "PBEsol": 127.8, "LDA": 123.1, "HSE06": 158.4}, {"member": "n = 2 (Zr31SrO61)", "r²SCAN+rVV10": 122.6, "r²SCAN": 137.6, "PBEsol": 125.2, "LDA": 117.0, "HSE06": 159.4}], "agreement": {"margin": 2.0, "all methods": {"on_each_member's_sign": {"agree": 3, "disagree": 0}, "on_each_pair's_order": {"agree": 0, "disagree": 0, "too_close_to_tell": 3}}, "r²SCAN against r²SCAN+rVV10": {"on_each_member's_sign": {"agree": 3, "disagree": 0}, "on_each_pair's_order": {"agree": 0, "disagree": 0, "too_close_to_tell": 3}, "mean_difference": 13.2, "mean_absolute_difference_as_percent_of_the_mean_size": 10.5, "mean_absolute_difference_in_changes_between_members_as_percent_of_their_mean_size": 63.0}, "PBEsol against r²SCAN+rVV10": {"on_each_member's_sign": {"agree": 3, "disagree": 0}, "on_each_pair's_order": {"agree": 3, "disagree": 0}, "mean_difference": 3.43, "mean_absolute_difference_as_percent_of_the_mean_size": 2.7, "mean_absolute_difference_in_changes_between_members_as_percent_of_their_mean_size": 38.9}, "LDA against r²SCAN+rVV10": {"on_each_member's_sign": {"agree": 3, "disagree": 0}, "on_each_pair's_order": {"agree": 3, "disagree": 0}, "mean_difference": -1.7, "mean_absolute_difference_as_percent_of_the_mean_size": 2.5, "mean_absolute_difference_in_changes_between_members_as_percent_of_their_mean_size": 144.4}, "HSE06 against r²SCAN+rVV10": {"on_each_member's_sign": {"agree": 3, "disagree": 0}, "on_each_pair's_order": {"agree": 0, "disagree": 0, "too_close_to_tell": 3}, "mean_difference": 33.9, "mean_absolute_difference_as_percent_of_the_mean_size": 27.1, "mean_absolute_difference_in_changes_between_members_as_percent_of_their_mean_size": 103.7}}}, {"quantity": "the barrier on the lowest free path found, in meV per formula unit", "methods_and_checks": ["DFT, from structures that the learned potential PET-MAD proposed. Each semilocal functional has its own relaxations, and any other method is a single point on those of r²SCAN+rVV10. A barrier is its top over the starting state, so it leaves out the larger climb from any lower structure on the way. On a free path the rows of atoms needn't reverse in step, so its barrier depends on the cell's size. The main method is r²SCAN+rVV10. The other methods have only the saddle that is highest in the main one. Barriers have no measured values. The nearest checks against measurements follow, for r²SCAN+rVV10. The steepest slope of a uniform reversal's energy against its polarisation, on the route where it's least, against the coercive fields along c of (111) HfO2 films with Ce, Y or Zr: 7.7 times as large on 5 values (mark 50%). This missed our marks. Films switch by nuclei and moving walls."], "members": [{"member": "n = 0 (Zr31SrO63)", "note": "Its own record lists a doubt. r²SCAN+rVV10 found no saddle near the free path's top, which was only relaxed across PET-MAD's path, and wasn't relaxed in other functionals.", "r²SCAN+rVV10": 28.5, "HSE06": 26.8}, {"member": "n = 1 (Zr31SrO62)", "note": "Its own record lists a doubt. r²SCAN+rVV10 found no saddle near the free path's top, which was only relaxed across PET-MAD's path, and wasn't relaxed in other functionals.", "r²SCAN+rVV10": 33.4, "HSE06": 31.4}, {"member": "n = 2 (Zr31SrO61)", "note": "No value, for a reason that its own record gives."}], "agreement": {"margin": 2.0, "HSE06 against r²SCAN+rVV10": {"on_each_member's_sign": {"agree": 2, "disagree": 0}, "on_each_pair's_order": {"agree": 1, "disagree": 0}, "mean_difference": -1.85, "mean_absolute_difference_as_percent_of_the_mean_size": 6.0, "mean_absolute_difference_in_changes_between_members_as_percent_of_their_mean_size": 6.1}}}, {"quantity": "the polarisation that reverses by the tetragonal structure, in μC/cm²", "methods_and_checks": ["DFT, from structures that the learned potential PET-MAD proposed. Each semilocal functional has its own relaxations, and any other method is a single point on those of r²SCAN+rVV10. The nearest checks against measurements follow, for r²SCAN+rVV10. The polarisation by the tetragonal route, against spontaneous ones inferred from Y-doped HfO2 films: 12% off on 3 values (mark 20%). This met our marks. That polarisation, against √3 times the remanent one of (111) HfO2 films with Ce, Y or Zr: 2.1 times as large on 5 values (mark 20%); the changes are 46% off; 2 of 2 go the right way. This missed our marks. A remanent value counts only the part of a film that is polar and switches."], "members": [{"member": "n = 0 (Zr31SrO63)", "r²SCAN+rVV10": 48.0, "r²SCAN": 46.2, "PBEsol": 48.8, "LDA": 50.3}, {"member": "n = 1 (Zr31SrO62)", "r²SCAN+rVV10": 48.1, "r²SCAN": 46.2, "PBEsol": 49.0, "LDA": 50.5}, {"member": "n = 2 (Zr31SrO61)", "note": "Its own record lists a doubt. In LDA, the reversed state of the route by the tetragonal structure distorted past our own limits for counting it as that phase, or changed its variant.", "r²SCAN+rVV10": 45.6, "r²SCAN": 43.8, "PBEsol": 46.9}], "agreement": {"margin": 0.3, "all methods": {"on_each_member's_sign": {"agree": 3, "disagree": 0}, "on_each_pair's_order": {"agree": 2, "disagree": 0, "too_close_to_tell": 1}}, "r²SCAN against r²SCAN+rVV10": {"on_each_member's_sign": {"agree": 3, "disagree": 0}, "on_each_pair's_order": {"agree": 2, "disagree": 0, "too_close_to_tell": 1}, "mean_difference": -1.83, "mean_absolute_difference_as_percent_of_the_mean_size": 3.9, "mean_absolute_difference_in_changes_between_members_as_percent_of_their_mean_size": 4.0}, "PBEsol against r²SCAN+rVV10": {"on_each_member's_sign": {"agree": 3, "disagree": 0}, "on_each_pair's_order": {"agree": 2, "disagree": 0, "too_close_to_tell": 1}, "mean_difference": 1.0, "mean_absolute_difference_as_percent_of_the_mean_size": 2.1, "mean_absolute_difference_in_changes_between_members_as_percent_of_their_mean_size": 20.0}, "LDA against r²SCAN+rVV10": {"on_each_member's_sign": {"agree": 2, "disagree": 0}, "on_each_pair's_order": {"agree": 0, "disagree": 0, "too_close_to_tell": 1}, "mean_difference": 2.35, "mean_absolute_difference_as_percent_of_the_mean_size": 4.9, "mean_absolute_difference_in_changes_between_members_as_percent_of_their_mean_size": null}}}, {"quantity": "the polarisation that reverses across the cation planes, in μC/cm²", "methods_and_checks": ["DFT, from structures that the learned potential PET-MAD proposed. Each semilocal functional has its own relaxations, and any other method is a single point on those of r²SCAN+rVV10. The nearest checks against measurements follow, for r²SCAN+rVV10. The polarisation by the tetragonal route, against spontaneous ones inferred from Y-doped HfO2 films: 12% off on 3 values (mark 20%). This met our marks. That polarisation, against √3 times the remanent one of (111) HfO2 films with Ce, Y or Zr: 2.1 times as large on 5 values (mark 20%); the changes are 46% off; 2 of 2 go the right way. This missed our marks. A remanent value counts only the part of a film that is polar and switches."], "members": [{"member": "n = 0 (Zr31SrO63)", "r²SCAN+rVV10": 64.5, "r²SCAN": 65.9, "PBEsol": 64.6, "LDA": 64.6}, {"member": "n = 1 (Zr31SrO62)", "r²SCAN+rVV10": 64.4, "r²SCAN": 66.1, "PBEsol": 64.7, "LDA": 64.7}, {"member": "n = 2 (Zr31SrO61)", "r²SCAN+rVV10": 64.4, "r²SCAN": 66.0, "PBEsol": 64.3, "LDA": 64.2}], "agreement": {"margin": 0.3, "all methods": {"on_each_member's_sign": {"agree": 3, "disagree": 0}, "on_each_pair's_order": {"agree": 0, "disagree": 0, "too_close_to_tell": 3}}, "r²SCAN against r²SCAN+rVV10": {"on_each_member's_sign": {"agree": 3, "disagree": 0}, "on_each_pair's_order": {"agree": 0, "disagree": 0, "too_close_to_tell": 3}, "mean_difference": 1.57, "mean_absolute_difference_as_percent_of_the_mean_size": 2.4, "mean_absolute_difference_in_changes_between_members_as_percent_of_their_mean_size": null}, "PBEsol against r²SCAN+rVV10": {"on_each_member's_sign": {"agree": 3, "disagree": 0}, "on_each_pair's_order": {"agree": 0, "disagree": 0, "too_close_to_tell": 3}, "mean_difference": 0.1, "mean_absolute_difference_as_percent_of_the_mean_size": 0.3, "mean_absolute_difference_in_changes_between_members_as_percent_of_their_mean_size": null}, "LDA against r²SCAN+rVV10": {"on_each_member's_sign": {"agree": 3, "disagree": 0}, "on_each_pair's_order": {"agree": 0, "disagree": 0, "too_close_to_tell": 3}, "mean_difference": 0.0667, "mean_absolute_difference_as_percent_of_the_mean_size": 0.3, "mean_absolute_difference_in_changes_between_members_as_percent_of_their_mean_size": null}}}]}